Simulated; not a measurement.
{"formula": "Sc4IrPd3", "space_group": "P4/mmm", "property": "optical response and colour of a metal", "method": {"name": "r²SCAN", "program": "dft", "known_error": "In our tests on 21 metals, its reflectance near 633 nm missed the measured one by 4 percentage points in the median, but by 19 to 28 in copper, TiN and AuAl₂, and in an earlier test by 38 in VN."}, "notes": ["The spectrum is that of independent particles, without local fields or spin–orbit coupling. The free electrons' damping isn't calculated, but taken as 0.1 eV. The transitions between bands are smeared by 0.1 eV, and their lifetimes, which would smooth peaks and dips, are left out.", "A reflectance is a flat surface's at normal incidence, and the colour is that of its mirror reflection in daylight. They and ε are means over polarisations. The film is free-standing and has that mean ε, and the sunlight is AM1.5G. The sphere is far smaller than the wavelength, and a value for a range is a mean over photon energy. The dip is the lowest clear local minimum from 390 to 750 nm, and its place is only rough.", "These are the figures of the magnetic order that is given, and can change much with that order. The plasma energy and colour can be far off if the moments are false.", "The lowest plasmon is taken as the first energy at which ε₁ rises through zero with an ε₂ under 2, or under 5 if that zero is sharp. The strongest peak of energy loss can lie far higher. Over 8 eV ε₁ often grazes zero, so the plasmon can be many eV wide, and another zero could have counted. Its energy hasn't been tested against measurement."], "caution": "The crystal's structure or ground state is in some doubt; see the notes after the results.", "structure": {"cell": {"a": 3.239, "c": 13.363}, "sites": [["Sc", "2g", 0, 0, 0.1206], ["Sc", "2g", 0, 0, 0.3738], ["Ir", "1c", 0.5, 0.5, 0], ["Pd", "1d", 0.5, 0.5, 0.5], ["Pd", "2h", 0.5, 0.5, 0.2479]], "relaxed_in": "r²SCAN", "starting_structure": "a calculated one from the Alexandria database"}, "values": {"unscreened_plasma_energy_of_free_electrons_eV": 5.54, "least_unscreened_plasma_energy_over_polarisations_eV": 5.36, "polarisation_of_plasmon_and_onset": "none, as they are those of the mean ε", "lowest_plasmon_eV": 11.04, "interband_onset_eV": null, "reflectance_percent": {"450 nm": 26, "550 nm": 43, "633 nm": 53, "650 nm": 56}, "permittivity_at_633_nm": {"ε1": -4.3, "ε2": 7.9}, "dip_in_reflectance": {"wavelength_nm": 420, "reflectance_percent": 24}, "interband_ε2": {"0.5 eV": 47, "0.75 eV": 27, "1 eV": 22, "1.25 eV": 13, "1.5 eV": 9.4, "2 eV": 7.5, "3 eV": 4.9, "5 eV": 15}, "plasmonic_quality_−ε1/ε2_at_633_nm": 0.54, "colour_CIELAB": {"L*": 72, "a*": 2, "b*": 21, "C*": 21}, "sunlight_absorbed_by_an_opaque_piece_percent": 39, "daylight_through_a_10_nm_film_percent": 50, "width_of_hyperbolic_range_eV": 0.0, "absorption_of_a_small_sphere_in_water_um2_per_um3": {"400 to 700 nm": 28, "700 to 1350 nm": 6.6}, "mean_interband_ε2_from_800_to_2500_nm": 21}, "ground_state": {"method": "r²SCAN", "program": "dft", "energy_above_hull_meV_per_atom": 11, "magnetic_order": "ferromagnetic", "kind_of_order_is_decided_in_this_method": false}, "notes_on_the_results": {"notes": ["The free electrons' plasma energy is 5.54 eV (5.6 across c and 5.4 along c). The mean ε₁ first rises through zero at 2.54 eV, but with an ε₂ of 6.0 that is too damped to count as a plasmon. The lowest zero that is sharp, or has little loss, is the plasmon at 11.04 eV.", "Up to 8 eV, the mean ε₂ of the transitions between bands has a local peak of 19 at 4.7 eV. It is already over 1 at 0.3 eV, the lowest energy that is looked at, so no onset is given. A clear window, in which it stays under 1 just above the plasmon, is looked for only where the plasmon lies under 5 eV.", "Between 0.5 and 5 eV, a small sphere of it in water absorbs with its most prominent peak at 2.48 eV, where its cross-section for each volume is 35 μm² per μm³ and ε is −1.4 + 5.4i for the polarisation that absorbs most. The sphere's plasmon needs ε₁ near −3.5 and a small ε₂.", "From 2.48 eV to 2.60 eV, ε₁ is negative for one polarisation and positive for another. But to count as hyperbolic it has to be larger in size than ε₂ in both, and no such range is 0.05 eV wide. Within that stretch it comes nearest at 2.57 eV, where ε is 0.62 + 6.4i across c and −0.42 + 4.7i along c.", "The remaining notes are on the crystal's structure and ground state.", "The magnetic order is undecided, since the lowest states are too close to rank with confidence. DFT often gives a metal weak moments that the real one lacks, so this one's may not be real."]}, "run_times": {"this_property": ["r²SCAN single point with independent-particle optics (8 atoms, 676 k-points, 338-point k-mesh for the optics, 143 bands, k·p interpolation between the k-points, spin-polarised): 3.6 min on 4 vCPUs (AMD EPYC)."]}}